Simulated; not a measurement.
{"formula": "LaAg4Ga", "space_group": "F-43m", "property": "Bader charges", "method": {"name": "r²SCAN, with Bader's analysis of the density", "program": "our DFT code", "known_error": "In our tests on over 100 crystals, our DFT code's and VASP's mean charges of an element differed by 0.01 e in the median, and by about 0.3 e at most, in perchlorates, where our DFT code's match a calculation with all the electrons."}, "notes": ["A Bader charge is not an oxidation state: in a salt it's usually smaller, and in an alloy it also counts how the atoms share the space.", "Our own script averages the atoms' charges, and gives any maximum of the density on a bond between two like atoms of a non-metal or metalloid to those atoms.", "The remaining notes are on the crystal's structure and ground state.", "In an intermetallic compound, boride, carbide or silicide of a transition metal, the gap in r²SCAN can be too wide as well as too narrow."], "values": {"mean_charges_e": {"La": 1.54, "Ag": -0.3, "Ga": -0.35}, "mean_basin_volumes_Å3": {"La": 21.9, "Ag": 19.5, "Ga": 23.3}}, "structure": {"cell": {"a": 7.897}, "sites": [["La", "4a", 0, 0, 0], ["Ag", "16e", 0.6244, 0.6244, 0.6244], ["Ga", "4c", 0.25, 0.25, 0.25]], "relaxed_in": "r²SCAN", "starting_structure": "a calculated one from the Alexandria database"}, "ground_state": {"method": "r²SCAN", "program": "our DFT code", "energy_above_hull_meV_per_atom": 105, "magnetic_order": "none"}, "run_times": {"this_property": ["Our DFT code, r²SCAN single point with Bader charges (6 atoms, 7×7×7 k-mesh): 8 s on 4 vCPUs (AMD EPYC)."]}}